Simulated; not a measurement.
{"formula": "Sr2CeIrO6", "space_group": "P2_1/c", "property": "electric field gradients and quadrupole couplings", "method": {"name": "r²SCAN", "program": "dft", "known_error": "These runs use the DFT code's usual PAW data, as the ground state did."}, "notes": ["The gradients are for atoms at rest. Vzz is the tensor's principal value of largest size. A coupling is the size of eQVzz/h, for the isotope's tabulated quadrupole moment Q (Stone, IAEA, INDC(NDS)-0833, 2021). A site's number counts its element's sites in the structure's order.", "Spin–orbit coupling is left out, which can move the gradients at and beside Ce and Ir. In our tests it moved some heavy elements' by next to nothing, and Bi's in Bi₂Se₃ by over half.", "The gradients are those of the magnetic state, whose order, uneven filling of the orbitals or slight distortion can give a site a gradient or an asymmetry that the structure's symmetry forbids. Where it makes a site's atoms differ, the largest is given. An NQR line leaves out the hyperfine field of that order, which would split it.", "The gradient at Ir depends on how its open d shell is filled, which spin–orbit coupling, left out here, can change. In our tests on four salts of Fe with nearly degenerate d orbitals, the splittings were mostly 1.6 to 3 times too large.", "The remaining notes are on the crystal's structure and ground state.", "r²SCAN leaves the 4f electron of trivalent Ce at the Fermi level, which can make an insulator a metal. A partly filled 4f shell has several states in r²SCAN, and a calculation can end in one that is up to 0.1 eV per atom above the lowest.", "Without a U, r²SCAN can turn an insulating oxide or halide with moments into a metal.", "The magnetic orders were compared without spin–orbit coupling, which is strong on Ir, and can change which is lowest.", "r²SCAN can give a metal moments that are too large, or that the real one lacks, and can choose the wrong order."], "caution": "Some of these results are doubtful; see the notes after them.", "values": {"sites": {"Sr": {"Vzz_1e21_V_per_m2": -3.98, "asymmetry": 0.58, "isotope": "87Sr", "quadrupole_coupling_size_MHz": 29.3, "highest_NQR_line_MHz": 4.75}, "Ce": {"Vzz_1e21_V_per_m2": null}, "Ir": {"Vzz_1e21_V_per_m2": -24.9, "asymmetry": 0.09, "Vzz_axis": "towards a neighbouring O", "isotope": "191Ir", "quadrupole_coupling_size_MHz": 491, "highest_NQR_line_MHz": 246}, "O1": {"Vzz_1e21_V_per_m2": 6.38, "asymmetry": 0.33, "isotope": "17O", "quadrupole_coupling_size_MHz": 3.95, "highest_NQR_line_MHz": 1.16}, "O2": {"Vzz_1e21_V_per_m2": 7.06, "asymmetry": 0.22, "isotope": "17O", "quadrupole_coupling_size_MHz": 4.37, "highest_NQR_line_MHz": 1.3}, "O3": {"Vzz_1e21_V_per_m2": 6.64, "asymmetry": 0.39, "isotope": "17O", "quadrupole_coupling_size_MHz": 4.11, "highest_NQR_line_MHz": 1.2}}}, "structure": {"cell": {"a": 5.841, "b": 5.877, "c": 10.042, "beta": 124.99}, "sites": [["Sr", "4e", 0.2628, 0.0368, 0.7516], ["Ce", "2a", 0, 0, 0], ["Ir", "2d", 0.5, 0, 0.5], ["O", "4e", 0.1887, 0.0178, 0.266], ["O", "4e", 0.2668, 0.7066, 0.0411], ["O", "4e", 0.3438, 0.2293, 0.0418]], "relaxed_in": "r²SCAN", "starting_structure": "a measured one from the Crystallography Open Database"}, "ground_state": {"method": "r²SCAN", "program": "dft", "energy_above_hull_meV_per_atom": 15, "magnetic_order": "ferromagnetic", "kind_of_order_is_decided_in_this_method": false}, "notes_on_the_results": {"notes": ["In 10²¹ V/m², Vzz comes out as +4.09 (asymmetry 0.74) at Ce. That isn't given as a value, since the f shell may be partly filled, and this calculation can't be relied on for which of its orbitals are filled.", "Among the atoms of Ir, Vzz lies along 2 different directions.", "By Löwdin's projections in the DFT code, Ir's d orbitals hold 6.97 electrons, and dxy + dx²−y² − (dxz + dyz)/2 − dz² is −0.44, with z along the axis of Vzz. These counts move charge from anions to cations, so they compare only between sites with like neighbours, and to about 0.03 electron. A positive imbalance makes Vzz more positive, but uneven p orbitals, which aren't counted, often outweigh it.", "The gradient at Ir is less sure than the known error says.", "At Sr, O1, O2 and O3, a coarser mesh of k-points may change the gradient by up to a quarter, or by 0.04 × 10²¹ V/m² where it is small.", "The remaining notes are on the crystal's structure and ground state.", "The magnetic order is undecided, since the lowest states are too close to rank with confidence.", "We don't give the band gap with spin–orbit coupling, which is in doubt."]}, "run_times": {"this_property": ["r²SCAN single point with electric field gradients (20 atoms, 672 k-points, spin-polarised): 3.0 min on 16 vCPUs (Intel Xeon).", "r²SCAN single point with electric field gradients on a coarser k-mesh as a check (20 atoms, 300 k-points, spin-polarised): 93 s on 16 vCPUs (Intel Xeon).", "r²SCAN single point (20 atoms, 336 k-points, spin-polarised): 92 s on 16 vCPUs (AMD EPYC).", "Together these used 98 vCPU-minutes."]}}